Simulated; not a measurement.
{"material": "amorphous Zr₀.₈La₀.₂O₁.₉ on monolayer WSe₂", "family": "amorphous insulators on monolayer channels", "design": {"channel": "WSe2", "host": "Zr", "guest": "La", "share": 0.2, "nitrogen": 0}, "what": "one periodic stack of amorphous Zr₀.₈La₀.₂O₁.₉ and monolayer WSe₂, with two interfaces", "formula": "La8W12Zr32H8O80Se24", "method": "A stack is periodic, with one perfect trigonal prismatic sheet of 12 formula units between the two faces of a film of the insulator. The film was melted and quenched alone by the learned potential PET-MAD, with every mass set to 25 u, and four hydrogens on each face, which extra anions balance (two H₂O in an oxide). Restraints kept it within 21 Å, the anions apart, and each hydrogen on an anion near its face. That potential, with D3's dispersion, laid the sheet on the film and set the stack's height. Then r²SCAN+rVV10 relaxed its atoms for up to about eight steps at Γ, and r²SCAN at one other k-point lined up the sheet and the film's middle by the potentials at their atoms. The insulator's edges are medians over 6 cells of the glass alone, which PET-MAD quenched and r²SCAN relaxed. They are from PBE0 with 1/ε∞ of exact exchange, in one snapshot of PET-MAD's zero-point and 300 K vibrations. The sheet is cut from the 2H crystal, as r²SCAN+rVV10 relaxes that. Its edges are the free sheet's in HSE06, each moved as spin–orbit coupling moves r²SCAN's. The code is our DFT code, but for the crystal, the spin–orbit shifts and the glass's ε∞, which are VASP's.", "check_against_measurements": {"summary": "This method failed its check, against 20 barriers for holes by photoemission on MoS₂ and WS₂ of one or more layers. A change of insulator was 1.31 eV off (root mean square), where 0.5 was allowed and predicting no change gives 1.28. The values were 1.0 eV off, and the worst, one each of TiO₂ and ZnO, 2.5 eV. Three changes of channel on silica were 0.95 eV off, against 0.57. Six conduction edges by internal photoemission were from 0.4 eV too low to 1.4 eV too high. These figures are from before hydrogen was tethered to the anions in the melt. The channel's gap, which the barrier for electrons subtracts, is unchecked, as are the density, the permittivity and the bonds.", "properties": {}}, "caveats": ["The barriers rest on the dipoles of the film's faces, which the potential and the assumed amount of hydrogen set, and the standard errors leave that out. The potential feels no long-range field, and nothing keeps a film unpolarised. So a stack's barriers are for the film's middle, between faces whose own can differ by 2 eV. An insulator that is grown on a sheet may meet it quite differently, and its screening of the sheet's gap isn't included.", "A stack has a gap if r²SCAN gives it over 0.3 eV at its one k-point. The others are averaged in, and the mean is unsound if they are the majority.", "By our own rule, a cell is partly crystallised if its cations' strongest Bragg peak is over half a perfect crystal's. Glassy ones have 0.15 to 0.4 of it, and some lie between.", "The hybrid's gaps of these glasses can miss those of real films by about 2 eV either way. Silica's is 9.9 eV against a measured 8.9 (Afanas'ev and Stesmans, 2000).", "The quick quench leaves defects in some films, such as molecules of water, or silicon with under four anions."], "this_stack": {"electron_barrier_ev": 1.35, "hole_barrier_ev": 2.596, "r2scan_gap_at_one_k_point_ev": 2.308}, "mean_of_all_stacks": {"electron_barrier_ev": 1.833, "hole_barrier_ev": 2.112, "percent_with_a_gap": 100.0}, "partly_crystallised": false, "strongest_bragg_peak_of_the_cations": 0.322, "closest_pair_across_without_hydrogen": {"atoms": "Se–O", "angstrom": 2.99}, "hydrogens_on_no_anion": 0, "oxygens_with_two_or_more_hydrogens": 0, "quench_ps": 14.4, "structure_from_learned_potential": {"lattice_angstrom": [[11.424, 0.0, 0.0], [-5.712, 9.894, 0.0], [0.0, 0.0, 26.612]], "sites_fractional": [["W", 0.1649, 0.6634, 0.0556], ["Se", 0.833, 0.3313, 0.9925], ["Se", 0.8324, 0.3311, 0.1176], ["W", 0.3322, 0.998, 0.0553], ["Se", 0.9996, 0.6643, 0.9926], ["Se", 0.9986, 0.6642, 0.118], ["W", 0.166, 0.1647, 0.0551], ["Se", 0.8333, 0.8309, 0.9924], ["Se", 0.8326, 0.8305, 0.1177], ["W", 0.3326, 0.4978, 0.0551], ["Se", 0.0001, 0.165, 0.9925], ["Se", 0.9999, 0.1649, 0.1179], ["W", 0.4979, 0.8292, 0.0552], ["Se", 0.1661, 0.498, 0.9926], ["Se", 0.1661, 0.4975, 0.118], ["W", 0.4994, 0.3315, 0.0548], ["Se", 0.166, 0.9978, 0.9927], ["Se", 0.1657, 0.9979, 0.1177], ["W", 0.6662, 0.6643, 0.0549], ["Se", 0.3326, 0.3312, 0.9925], ["Se", 0.3331, 0.3313, 0.1175], ["W", 0.8354, 0.9979, 0.0552], ["Se", 0.4992, 0.6644, 0.9925], ["Se", 0.4994, 0.6642, 0.1176], ["W", 0.6663, 0.1662, 0.055], ["Se", 0.3309, 0.8301, 0.9934], ["Se", 0.3326, 0.8314, 0.1177], ["W", 0.8327, 0.4979, 0.0551], ["Se", 0.499, 0.1638, 0.9925], ["Se", 0.4992, 0.1652, 0.1172], ["W", 0.999, 0.8307, 0.0552], ["Se", 0.6663, 0.4978, 0.9922], ["Se", 0.6657, 0.4976, 0.1175], ["W", 0.9997, 0.3313, 0.0552], ["Se", 0.6674, 0.9982, 0.9938], ["Se", 0.6664, 0.9973, 0.1163], ["O", 0.6325, 0.4399, 0.5159], ["O", 0.382, 0.2102, 0.5528], ["O", 0.7891, 0.8474, 0.3215], ["Zr", 0.2351, 0.2113, 0.6103], ["O", 0.1676, 0.7892, 0.8064], ["Zr", 0.5171, 0.2724, 0.8027], ["O", 0.0778, 0.0917, 0.7939], ["La", 0.3481, 0.3227, 0.4767], ["Zr", 0.614, 0.1049, 0.2957], ["O", 0.6461, 0.4721, 0.8054], ["O", 0.9596, 0.0667, 0.3925], ["Zr", 0.248, 0.7398, 0.6407], ["O", 0.2771, 0.1446, 0.4079], ["O", 0.3034, 0.0556, 0.6315], ["O", 0.8456, 0.5232, 0.3824], ["Zr", 0.2587, 0.8238, 0.4697], ["Zr", 0.3056, 0.7931, 0.7637], ["La", 0.8101, 0.1976, 0.7626], ["Zr", 0.4774, 0.7198, 0.4477], ["La", 0.4965, 0.0966, 0.6904], ["O", 0.4954, 0.9651, 0.7668], ["O", 0.0936, 0.9921, 0.584], ["Zr", 0.3976, 0.0341, 0.5663], ["Zr", 0.0488, 0.6975, 0.3635], ["O", 0.5093, 0.4107, 0.3716], ["Zr", 0.9581, 0.2055, 0.454], ["O", 0.2079, 0.7418, 0.3152], ["O", 0.0243, 0.0651, 0.4832], ["La", 0.4926, 0.5659, 0.7887], ["O", 0.3807, 0.1633, 0.7466], ["O", 0.2422, 0.8694, 0.6992], ["O", 0.2385, 0.8335, 0.5524], ["O", 0.721, 0.5381, 0.6197], ["O", 0.2876, 0.657, 0.4832], ["O", 0.8496, 0.8085, 0.5456], ["O", 0.9672, 0.4446, 0.7513], ["O", 0.9165, 0.3367, 0.41], ["O", 0.9356, 0.5599, 0.2968], ["O", 0.6563, 0.2902, 0.3222], ["O", 0.6091, 0.0975, 0.2231], ["O", 0.0773, 0.6404, 0.4347], ["O", 0.6441, 0.7704, 0.8313], ["Zr", 0.9079, 0.5416, 0.6229], ["O", 0.5884, 0.2328, 0.4252], ["Zr", 0.2301, 0.2206, 0.7575], ["O", 0.4232, 0.341, 0.6405], ["O", 0.9833, 0.828, 0.3736], ["O", 0.3391, 0.6575, 0.3882], ["O", 0.2752, 0.6581, 0.7063], ["Zr", 0.8712, 0.0554, 0.669], ["O", 0.3903, 0.0301, 0.49], ["O", 0.0299, 0.4141, 0.4906], ["O", 0.7634, 0.0459, 0.8261], ["O", 0.1, 0.874, 0.4788], ["O", 0.065, 0.7553, 0.6245], ["O", 0.4996, 0.516, 0.5691], ["O", 0.7816, 0.6486, 0.459], ["O", 0.3967, 0.7141, 0.8035], ["La", 0.8358, 0.4614, 0.4717], ["O", 0.0173, 0.1574, 0.6109], ["Zr", 0.5483, 0.8283, 0.5871], ["Zr", 0.5624, 0.3682, 0.5844], ["O", 0.9206, 0.6094, 0.8294], ["O", 0.893, 0.1687, 0.5289], ["Zr", 0.4718, 0.2279, 0.3707], ["O", 0.2452, 0.4088, 0.7502], ["O", 0.4384, 0.9107, 0.6272], ["O", 0.8703, 0.5897, 0.6936], ["Zr", 0.119, 0.9356, 0.6651], ["O", 0.65, 0.8043, 0.4065], ["Zr", 0.9333, 0.0192, 0.553], ["Zr", 0.7622, 0.9802, 0.3664], ["O", 0.0849, 0.4906, 0.3496], ["Zr", 0.4328, 0.5335, 0.6381], ["O", 0.3586, 0.6591, 0.6042], ["Zr", 0.5711, 0.8961, 0.8285], ["Zr", 0.5937, 0.0907, 0.468], ["O", 0.4578, 0.894, 0.4342], ["O", 0.8018, 0.167, 0.325], ["Zr", 0.0853, 0.993, 0.42], ["Zr", 0.8604, 0.3762, 0.3435], ["O", 0.9852, 0.2391, 0.7053], ["Zr", 0.1533, 0.5077, 0.427], ["O", 0.1543, 0.1206, 0.686], ["Zr", 0.0307, 0.8037, 0.5478], ["O", 0.2323, 0.8725, 0.3973], ["O", 0.5056, 0.5593, 0.4597], ["O", 0.6168, 0.7362, 0.6334], ["O", 0.0863, 0.5385, 0.6413], ["O", 0.9094, 0.8772, 0.665], ["O", 0.4297, 0.05, 0.3289], ["Zr", 0.7372, 0.1629, 0.5821], ["La", 0.0945, 0.4004, 0.5702], ["O", 0.5434, 0.5637, 0.703], ["O", 0.6756, 0.3019, 0.751], ["La", 0.8667, 0.9018, 0.8015], ["O", 0.4963, 0.9326, 0.8902], ["Zr", 0.663, 0.6366, 0.5151], ["Zr", 0.8181, 0.5181, 0.7653], ["O", 0.7837, 0.6961, 0.7533], ["O", 0.572, 0.9261, 0.3296], ["O", 0.3763, 0.3293, 0.8123], ["O", 0.575, 0.1959, 0.6058], ["O", 0.2288, 0.3998, 0.6444], ["O", 0.5815, 0.7721, 0.519], ["O", 0.563, 0.999, 0.5441], ["Zr", 0.3712, 0.8487, 0.3552], ["Zr", 0.1178, 0.4398, 0.7085], ["O", 0.9363, 0.6006, 0.5483], ["Zr", 0.7458, 0.6843, 0.6795], ["O", 0.1663, 0.3366, 0.4358], ["O", 0.7596, 0.9852, 0.596], ["O", 0.7974, 0.9743, 0.7348], ["O", 0.5521, 0.1841, 0.8584], ["O", 0.7482, 0.0737, 0.4347], ["O", 0.7293, 0.1221, 0.6657], ["O", 0.8653, 0.3573, 0.6001], ["O", 0.2157, 0.2997, 0.5462], ["La", 0.698, 0.6292, 0.3799], ["O", 0.7108, 0.2432, 0.5144], ["H", 0.6289, 0.0677, 0.1921], ["H", 0.9963, 0.581, 0.2688], ["H", 0.8816, 0.8667, 0.3196], ["H", 0.1503, 0.5556, 0.3261], ["H", 0.5274, 0.1007, 0.8765], ["H", 0.8663, 0.5838, 0.8594], ["H", 0.0826, 0.7235, 0.8227], ["H", 0.525, 0.9286, 0.9238]]}, "structure_after_r2scan": {"lattice_angstrom": [[11.424, 0.0, 0.0], [-5.712, 9.894, 0.0], [0.0, 0.0, 26.612]], "sites_fractional": [["W", 0.1461, 0.6186, 0.047], ["Se", 0.813, 0.2856, 0.9838], ["Se", 0.8144, 0.2873, 0.1097], ["W", 0.314, 0.9536, 0.0472], ["Se", 0.9805, 0.6194, 0.9837], ["Se", 0.9798, 0.6194, 0.1094], ["W", 0.1476, 0.1201, 0.0466], ["Se", 0.8145, 0.7869, 0.9837], ["Se", 0.8141, 0.7857, 0.1095], ["W", 0.314, 0.4532, 0.0465], ["Se", 0.9808, 0.1197, 0.9838], ["Se", 0.9816, 0.1204, 0.1096], ["W", 0.4811, 0.7865, 0.0472], ["Se", 0.1468, 0.4527, 0.9839], ["Se", 0.1471, 0.4524, 0.1095], ["W", 0.4804, 0.2865, 0.0466], ["Se", 0.148, 0.9534, 0.9839], ["Se", 0.1468, 0.9532, 0.1095], ["W", 0.6474, 0.6199, 0.0464], ["Se", 0.3141, 0.2866, 0.9836], ["Se", 0.3141, 0.2867, 0.1093], ["W", 0.8153, 0.9533, 0.0471], ["Se", 0.4807, 0.6207, 0.9838], ["Se", 0.4808, 0.6192, 0.1094], ["W", 0.6473, 0.1203, 0.0473], ["Se", 0.3129, 0.7854, 0.9853], ["Se", 0.3134, 0.7859, 0.1098], ["W", 0.8137, 0.4529, 0.0465], ["Se", 0.4807, 0.1197, 0.9844], ["Se", 0.4802, 0.1206, 0.1099], ["W", 0.9808, 0.7863, 0.0466], ["Se", 0.647, 0.4529, 0.9835], ["Se", 0.6472, 0.4532, 0.1092], ["W", 0.9802, 0.2862, 0.0466], ["Se", 0.6499, 0.9542, 0.9849], ["Se", 0.6481, 0.9534, 0.1097], ["O", 0.625, 0.4441, 0.5171], ["O", 0.3872, 0.2244, 0.5566], ["O", 0.7905, 0.8507, 0.3271], ["Zr", 0.2394, 0.2324, 0.6121], ["O", 0.1781, 0.8026, 0.812], ["Zr", 0.5214, 0.2914, 0.8058], ["O", 0.0843, 0.1084, 0.7964], ["La", 0.3637, 0.3358, 0.4779], ["Zr", 0.6165, 0.1108, 0.2968], ["O", 0.6509, 0.4937, 0.8035], ["O", 0.9636, 0.0759, 0.3955], ["Zr", 0.2566, 0.7633, 0.6431], ["O", 0.2829, 0.1539, 0.4112], ["O", 0.3137, 0.0717, 0.6355], ["O", 0.8473, 0.531, 0.3865], ["Zr", 0.262, 0.8316, 0.4744], ["Zr", 0.312, 0.8098, 0.7656], ["La", 0.8236, 0.217, 0.7659], ["Zr", 0.481, 0.7265, 0.4537], ["La", 0.5086, 0.1185, 0.6939], ["O", 0.5025, 0.9803, 0.7689], ["O", 0.1058, 0.0106, 0.5873], ["Zr", 0.4059, 0.0499, 0.5704], ["Zr", 0.0517, 0.7077, 0.3676], ["O", 0.5134, 0.4171, 0.3795], ["Zr", 0.9635, 0.2144, 0.4566], ["O", 0.2116, 0.7508, 0.3198], ["O", 0.0322, 0.0767, 0.4863], ["La", 0.4875, 0.5786, 0.7908], ["O", 0.3879, 0.1841, 0.7496], ["O", 0.2448, 0.8839, 0.7025], ["O", 0.2459, 0.8444, 0.5597], ["O", 0.7369, 0.5774, 0.6062], ["O", 0.2862, 0.659, 0.4894], ["O", 0.8602, 0.8282, 0.55], ["O", 0.9765, 0.4664, 0.7478], ["O", 0.9258, 0.3469, 0.4102], ["O", 0.938, 0.5744, 0.3008], ["O", 0.6576, 0.2966, 0.3235], ["O", 0.6124, 0.0985, 0.2232], ["O", 0.0824, 0.6482, 0.4376], ["O", 0.651, 0.7846, 0.8305], ["Zr", 0.9165, 0.5518, 0.6219], ["O", 0.5883, 0.2331, 0.4268], ["Zr", 0.2349, 0.2384, 0.7591], ["O", 0.4325, 0.3593, 0.645], ["O", 0.9855, 0.8366, 0.3788], ["O", 0.3414, 0.6654, 0.393], ["O", 0.2841, 0.6754, 0.7084], ["Zr", 0.8815, 0.0751, 0.672], ["O", 0.3934, 0.0384, 0.4946], ["O", 0.0301, 0.4165, 0.4911], ["O", 0.7709, 0.0627, 0.8289], ["O", 0.108, 0.8852, 0.4831], ["O", 0.0602, 0.7668, 0.6301], ["O", 0.4926, 0.5234, 0.5719], ["O", 0.7895, 0.6622, 0.4677], ["O", 0.4021, 0.7309, 0.8061], ["La", 0.8413, 0.4716, 0.4757], ["O", 0.0241, 0.1723, 0.6142], ["Zr", 0.558, 0.8465, 0.5905], ["Zr", 0.5652, 0.3817, 0.5871], ["O", 0.9259, 0.6017, 0.8308], ["O", 0.8865, 0.1689, 0.5288], ["Zr", 0.4759, 0.2346, 0.3724], ["O", 0.259, 0.4306, 0.7489], ["O", 0.4497, 0.929, 0.6322], ["O", 0.8231, 0.5515, 0.6871], ["Zr", 0.1262, 0.9553, 0.6671], ["O", 0.6498, 0.8155, 0.411], ["Zr", 0.9413, 0.0369, 0.5566], ["Zr", 0.765, 0.9887, 0.3698], ["O", 0.0881, 0.4983, 0.3494], ["Zr", 0.4413, 0.5502, 0.6424], ["O", 0.3659, 0.6768, 0.607], ["Zr", 0.5794, 0.9127, 0.83], ["Zr", 0.5986, 0.0984, 0.4715], ["O", 0.4589, 0.8999, 0.4394], ["O", 0.8026, 0.1753, 0.3274], ["Zr", 0.091, 0.0044, 0.4239], ["Zr", 0.8625, 0.386, 0.3456], ["O", 0.9999, 0.2543, 0.7115], ["Zr", 0.1546, 0.5126, 0.4261], ["O", 0.1604, 0.1382, 0.6884], ["Zr", 0.0359, 0.8195, 0.5516], ["O", 0.2363, 0.8805, 0.4018], ["O", 0.5159, 0.5726, 0.4637], ["O", 0.6258, 0.746, 0.6323], ["O", 0.0986, 0.5613, 0.6418], ["O", 0.9161, 0.8972, 0.665], ["O", 0.4334, 0.0553, 0.3313], ["Zr", 0.7517, 0.1829, 0.584], ["La", 0.1447, 0.4632, 0.5638], ["O", 0.563, 0.5904, 0.7058], ["O", 0.6797, 0.3105, 0.7566], ["La", 0.8752, 0.9157, 0.8021], ["O", 0.5024, 0.9492, 0.8912], ["Zr", 0.6733, 0.6494, 0.5253], ["Zr", 0.8209, 0.5306, 0.7648], ["O", 0.8312, 0.7209, 0.7491], ["O", 0.5754, 0.9345, 0.3324], ["O", 0.3786, 0.3465, 0.8154], ["O", 0.5872, 0.2169, 0.6083], ["O", 0.2352, 0.4156, 0.6445], ["O", 0.589, 0.784, 0.5234], ["O", 0.5711, 0.0138, 0.548], ["Zr", 0.3757, 0.8567, 0.3597], ["Zr", 0.126, 0.4574, 0.707], ["O", 0.9576, 0.6178, 0.5483], ["Zr", 0.7582, 0.6991, 0.6766], ["O", 0.175, 0.3491, 0.4377], ["O", 0.7664, 0.0016, 0.6009], ["O", 0.8009, 0.9875, 0.7367], ["O", 0.5463, 0.2016, 0.8637], ["O", 0.7528, 0.0854, 0.4364], ["O", 0.7452, 0.1488, 0.6688], ["O", 0.8883, 0.3758, 0.5973], ["O", 0.2192, 0.3148, 0.5472], ["La", 0.6993, 0.6387, 0.3888], ["O", 0.7132, 0.2554, 0.5164], ["H", 0.6274, 0.0518, 0.1961], ["H", 0.9989, 0.5977, 0.2726], ["H", 0.8827, 0.8681, 0.3264], ["H", 0.152, 0.5689, 0.3267], ["H", 0.5189, 0.1131, 0.8781], ["H", 0.8738, 0.5947, 0.8602], ["H", 0.0907, 0.7317, 0.8252], ["H", 0.4249, 0.8895, 0.9112]]}, "definitions": "The barrier for holes is the channel's valence edge less the insulator's, and that for electrons is the insulator's conduction edge less the channel's. By our own rule, the glass's valence edge passes over one filled level for every 20 anions, which in oxides usually puts it 0.2 to 0.7 eV under the highest, and with nitrogen can put it further. Its conduction edge passes over up to as many empty levels that are spread over fewer than ten atoms.", "run_times": ["r²SCAN and HSE06 on the channel in our DFT code, 2 runs (3 to 12 atoms): 24 to 45 s each on 16 vCPUs (AMD EPYC, Intel Xeon).", "melt, quench and vibrations of the glass with PET-MAD, 6 runs (87 atoms): 1,608 to 2,473 s each on 4 vCPUs (AMD EPYC).", "r²SCAN relaxation of the glass in our DFT code, 6 runs (87 atoms): 138 to 310 s each on 16 vCPUs (AMD EPYC, Intel Xeon).", "levels of the glass in our DFT code, once with HSE06 and twice with dielectric-dependent PBE0, 6 runs (87 atoms): 218 to 367 s each on 16 vCPUs (AMD EPYC, Intel Xeon).", "melt and quench of the film with PET-MAD, 16 runs (128 atoms): 1,091 to 3,009 s each on 4 vCPUs (AMD EPYC, Intel Xeon).", "relaxation of the sheet on the film with PET-MAD and D3, 16 runs (164 atoms): 235 to 775 s each on 4 vCPUs (AMD EPYC, Intel Xeon).", "r²SCAN+rVV10 relaxation of the stack in our DFT code, 16 runs (164 atoms): 88 to 210 s each on 16 vCPUs (AMD EPYC, Intel Xeon)."]}